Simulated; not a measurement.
{"material": "YGa on ZnTe(001)", "family": "metallic compounds on III–V and II–VI semiconductors", "design": {"semiconductor": "ZnTe", "face": "(001)", "contact": "YGa"}, "name": "YGa on ZnTe(001)", "semiconductor": "ZnTe", "semiconductor_face": "(001)", "contact": "YGa", "contact_structure": "relaxed from COD 2310244", "contact_space_group": "Cmcm", "spin": "none, so any magnetic order is left out", "terminating_element": null, "segregated_element": null, "method": "Periodic cells of alternating semiconductor and contact, each with two interfaces and its own orientation of the contact, which takes the strain. The learned potential PET-MAD chose each cell's endings and arrangement. Our DFT code then relaxed all but the semiconductor's middle in r²SCAN (PAW, 480 eV). A barrier joins r²SCAN's Fermi level to the bulk's HSE06 band edges through the electrostatic potential in that middle, with spin–orbit coupling in the valence edge. It and the interface energy are means of the cell's two interfaces. The interface energy is against the bulk semiconductor and the strained contact, whose strain energy is the learned potential's, at the chemical potentials given, which are in the middle of any range that is left free, and against the pure element for any added atoms. That with no reservoir has each cell at the potentials that favour it least, of those that the two crystals allow. A relaxation has settled once its forces are under 0.12 eV/Å and the next step promises under 0.03 eV, or once they are under 0.35 eV/Å and two steps have gained under 0.03 eV.", "check_against_measurements": {"summary": "This method failed its comparison with measurements on such contacts. Against 47 published barriers of cleanly laid contacts on III–V crystals, nearly all pure metals and two on an antimony-covered face, it was 0.30 eV off (root mean square), and 0.19 eV too low on average. The difference between two contacts on one crystal was 0.22 eV off, which is worse than the 0.17 eV of predicting none, though the difference between two semiconductors under one metal did beat that. These compounds, the ordered alloys and interface energies are unchecked. So these values are this method's, and aren't known to be a real contact's.", "properties": {}}, "notes": ["every interface is clean and at 0 K; the search lets the outer 3 to 4 Å of each crystal mix, which for a reactive metal can take up most or all of the contact, as that may be only 11 Å thick", "the search is short and can miss the lowest arrangement, and the barriers have no image lowering or band bending", "the k-mesh is shifted to leave out the zone's centre, so states at a band's very edge aren't sampled; a negative barrier means that the Fermi level lies in the band, and its size is rough", "VASP supplied the band edges' small steps from the k-mesh to the true extrema, and the spin–orbit shift", "the comparison with measurements above has no II–VI crystal; in a separate one, electron barriers on ZnS, ZnTe and CdTe were nearly 0.4 eV too low"], "caution": "Some of these results are doubtful; see the notes after them.", "electron_barrier_eV": 1.12, "hole_barrier_eV": 0.84, "hse06_band_gap_eV": 1.96, "interface_energy_J_per_m2": -1.53, "interface_energy_with_no_reservoir_J_per_m2": -0.08, "values_are": "means over the cells", "cells_without_a_result": 0, "barrier_standard_error_eV": 0.14, "barrier_standard_error_is": "from the 0.14 eV by which such a contact's cells usually scatter", "chemical_potentials_against_the_elements_eV": {"Zn": -0.57, "Te": -0.57, "Y": -0.78, "Ga": -0.78}, "cells": [{"contact_face": "(010)", "contact_strains_percent": [6.3, -0.4], "area_angstrom2": 37.4, "formula": "Ga8Te19Y13Zn14", "electron_barrier_eV": 1.12, "hole_barrier_eV": 0.84, "interface_energy_J_per_m2": -1.53, "rough_electron_barriers_at_the_semiconductors_upper_and_lower_faces_from_the_field_in_its_middle_eV": [1.04, 1.19], "depth_of_the_deepest_atom_whose_bonding_differs_from_the_bulks_angstrom": 4.5, "k_mesh": [4, 4, 1], "largest_force_eV_per_angstrom": 0.036, "relaxation_settled": true, "thickest_mixed_layer_angstrom": 3.2, "contact_atoms": 21, "contact_atoms_over_3.6_angstrom_from_the_semiconductors": 12, "structure_from_the_learned_potential": {"lattice_angstrom": [[4.324, 4.324, 0.0], [-4.324, 4.324, 0.0], [-1.776, -0.933, 41.298]], "species": ["Ga", "Ga", "Y", "Y", "Y", "Y", "Te", "Te", "Te", "Y", "Zn", "Zn", "Te", "Te", "Zn", "Zn", "Te", "Te", "Zn", "Zn", "Te", "Te", "Zn", "Zn", "Te", "Te", "Zn", "Zn", "Te", "Te", "Zn", "Zn", "Te", "Te", "Zn", "Zn", "Te", "Te", "Y", "Y", "Te", "Te", "Y", "Y", "Ga", "Ga", "Ga", "Ga", "Y", "Y", "Y", "Y", "Ga", "Ga"], "cartesian_positions_angstrom": [[-2.526, 5.225, -16.039], [1.794, 5.225, -16.031], [-0.364, 7.39, -15.466], [-0.372, 3.068, -15.498], [-2.526, 5.196, -13.055], [1.795, 5.232, -12.988], [-0.39, 7.398, -12.319], [-0.318, 3.03, -12.421], [1.783, 5.42, -9.862], [0.195, 8.436, -9.243], [-1.459, 4.56, -10.281], [-0.243, 4.318, -8.214], [0.064, 2.018, -6.983], [-0.035, 6.569, -6.839], [2.162, 6.486, -5.35], [2.162, 2.162, -5.35], [-2.162, 4.324, -3.822], [2.162, 4.324, -3.822], [4.324, 4.324, -2.293], [0.0, 4.324, -2.293], [0.0, 2.162, -0.764], [0.0, 6.486, -0.764], [2.162, 6.486, 0.764], [2.162, 2.162, 0.764], [-2.162, 4.324, 2.293], [2.162, 4.324, 2.293], [4.324, 4.324, 3.822], [0.0, 4.324, 3.822], [0.0, 2.162, 5.35], [0.0, 6.486, 5.35], [2.162, 6.483, 6.866], [2.162, 2.159, 6.866], [2.159, 4.321, 8.404], [-2.165, 4.321, 8.405], [-0.003, 4.317, 9.91], [-4.327, 4.317, 9.91], [-0.01, 2.155, 11.47], [-0.01, 6.479, 11.47], [2.149, 2.163, 13.708], [-2.175, 2.163, 13.708], [-0.011, 4.322, 14.585], [-4.334, 4.322, 14.585], [0.02, 4.289, 17.633], [-4.304, 4.289, 17.633], [-2.143, 2.124, 18.253], [-2.143, 6.448, 18.254], [0.021, 2.13, 19.863], [0.021, 6.453, 19.862], [2.18, 4.294, 20.525], [-2.143, 4.291, 20.524], [0.026, 2.128, 22.921], [0.012, 6.452, 22.916], [2.179, 4.285, 23.607], [-2.14, 4.294, 23.605]]}, "structure_relaxed_in_r2scan": {"lattice_angstrom": [[4.324, 4.324, 0.0], [-4.324, 4.324, 0.0], [-1.776, -0.948, 41.316]], "species": ["Ga", "Ga", "Y", "Y", "Y", "Y", "Te", "Te", "Te", "Y", "Zn", "Zn", "Te", "Te", "Zn", "Zn", "Te", "Te", "Zn", "Zn", "Te", "Te", "Zn", "Zn", "Te", "Te", "Zn", "Zn", "Te", "Te", "Zn", "Zn", "Te", "Te", "Zn", "Zn", "Te", "Te", "Y", "Y", "Te", "Te", "Y", "Y", "Ga", "Ga", "Ga", "Ga", "Y", "Y", "Y", "Y", "Ga", "Ga"], "cartesian_positions_angstrom": [[-2.54, 5.246, -16.058], [1.784, 5.241, -16.016], [-0.363, 7.397, -15.458], [-0.394, 3.093, -15.49], [-2.551, 5.22, -13.032], [1.785, 5.244, -12.972], [-0.402, 7.411, -12.351], [-0.354, 3.066, -12.442], [1.762, 5.418, -9.875], [0.201, 8.406, -9.205], [-1.482, 4.561, -10.298], [-0.283, 4.298, -8.225], [0.064, 2.015, -6.963], [-0.027, 6.534, -6.806], [2.162, 6.486, -5.35], [2.162, 2.162, -5.35], [-2.162, 4.324, -3.822], [2.162, 4.324, -3.822], [4.324, 4.324, -2.293], [0.0, 4.324, -2.293], [0.0, 2.162, -0.764], [0.0, 6.486, -0.764], [2.162, 6.486, 0.764], [2.162, 2.162, 0.764], [-2.162, 4.324, 2.293], [2.162, 4.324, 2.293], [4.324, 4.324, 3.822], [0.0, 4.324, 3.822], [0.0, 2.162, 5.35], [0.0, 6.486, 5.35], [2.161, 6.484, 6.873], [2.162, 2.16, 6.873], [2.159, 4.322, 8.402], [-2.166, 4.322, 8.402], [-0.004, 4.32, 9.926], [-4.327, 4.32, 9.926], [-0.005, 2.158, 11.466], [-0.006, 6.481, 11.466], [2.155, 2.159, 13.725], [-2.168, 2.156, 13.723], [-0.005, 4.319, 14.584], [-4.327, 4.318, 14.58], [0.016, 4.299, 17.615], [-4.31, 4.3, 17.609], [-2.148, 2.137, 18.24], [-2.148, 6.462, 18.24], [0.012, 2.14, 19.851], [0.013, 6.457, 19.847], [2.183, 4.299, 20.525], [-2.165, 4.3, 20.522], [0.013, 2.13, 22.933], [0.004, 6.463, 22.923], [2.187, 4.292, 23.598], [-2.152, 4.299, 23.591]]}}], "notes_on_the_results": {"notes": ["in cell 1 the two interfaces together are rich in the semiconductor's anions, as the search could choose among a face's endings and add atoms; a real contact with fewer to draw on could have another barrier", "in its cell the two crystals have mixed, so the interface isn't abrupt: the barrier there is that of the mixed layer found, and not of the contact's own crystal and face, and the interface energy includes the heat of that reaction, as far as this thin cell and short search let it go", "the search could add or remove atoms at the chemical potentials given, as if from a reservoir, and the interface energy includes what that gained; had the two crystals been their only source, with pure elements left over, the same cells would give −0.08 J/m², or less if those elements reacted in turn", "the calculated gap is 0.2 to 0.4 eV narrower than the measured one"]}, "run_times": ["structure search with the learned potential PET-MAD, 4 runs (54 to 127 atoms): 287 to 1,050 s each on 16 vCPUs (AMD EPYC, Intel Xeon).", "r²SCAN relaxation in our DFT code (54 atoms): 67 s on 16 vCPUs (Intel Xeon).", "r²SCAN single point in our DFT code (54 atoms): 108 s on 16 vCPUs (AMD EPYC)."]}